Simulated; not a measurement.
{"formula": "Zr4Ta2Ga3C3", "space_group": "C2/c", "property": "plasma frequency and Fermi velocity", "method": {"name": "r²SCAN", "program": "The DFT code and BoltzTraP2 26.3.1", "known_error": "In our tests on 28 metals, its plasma frequencies missed the measured ones by 13% in the median and were mostly too high, most of all in the magnets Fe and FeSn, at 1.7 and 2.6 times the measured."}, "notes": ["BoltzTraP2 interpolated the bands from 3128 irreducible k-points. The sums over the Fermi surface are at 300 K, without spin–orbit coupling. The plasma frequency is Drude's, unscreened. All electrons are taken to have one mean free path λ, which isn't calculated. Correlations that make electrons heavier are left out."], "values": {"plasma_frequency_eV": 2.67, "rms_fermi_velocity_1e5_m_per_s": 3.82, "resistivity_times_mean_free_path_1e-16_ohm_m2": 29.0, "lowest_plasma_frequency_eV": 2.08, "highest_plasma_frequency_eV": 2.95, "resistivity_times_mean_free_path_along_best_axis_1e-16_ohm_m2": 25.9, "resistivity_times_mean_free_path_along_worst_axis_1e-16_ohm_m2": 34.5}, "structure": {"cell": {"a": 9.779, "b": 5.651, "c": 14.145, "beta": 103.37}, "sites": [["Zr", "8f", 0.1155, 0.0784, 0.0959], ["Zr", "8f", 0.2153, 0.0861, 0.4041], ["Ta", "8f", 0.059, 0.4141, 0.9189], ["Ga", "4e", 0, 0.8688, 0.25], ["Ga", "8f", 0.1431, 0.4398, 0.2485], ["C", "4c", 0.25, 0.25, 0], ["C", "8f", 0.0812, 0.2563, 0.5001]], "relaxed_in": "r²SCAN", "starting_structure": "a calculated one from the Open Quantum Materials Database"}, "ground_state": {"method": "r²SCAN", "program": "dft", "energy_above_hull_meV_per_atom": 0, "magnetic_order": "none"}, "notes_on_the_results": {"notes": ["The plasma frequency is 2.95 eV at 2° from a, 2.87 along b and 2.08 at 2° from the normal to the ab plane, with a root mean square of 2.67. On their own k-mesh, these sums have 0.30 states per eV and atom at the Fermi level.", "The resistivity times λ is 25.9 × 10⁻¹⁶ Ω m² at 6° from a, 27.8 along b and 34.5 at 6° from the normal to the ab plane, with a harmonic mean of 29.0."]}, "run_times": {"this_property": ["r²SCAN single point with band energies, 12 runs (24 atoms, 144 k-points): from 37 s (bands at 57 k-points) to 3.1 min (bands at 320 k-points) on 16 vCPUs, summing to 17 min.", "BoltzTraP2, band interpolation and Boltzmann transport, 5 runs (24 atoms, 8 bands): from 3 s (57 irreducible k-points) to 48 s (3,128 irreducible k-points) on 4 vCPUs (Intel Xeon), summing to 63 s.", "Together these used 4.6 vCPU-hours."]}}